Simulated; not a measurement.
{"formula": "BaZr4N6", "space_group": "Cmcm", "property": "electric field gradients and quadrupole couplings", "method": {"name": "r²SCAN", "program": "dft", "known_error": "In our tests on 74 crystals, 83 quadrupole couplings of various elements lay typically 10% from the measured ones, and within 25% four times in five, though small ones can be far off."}, "notes": ["The gradients are for atoms at rest. Vzz is the tensor's principal value of largest size. A coupling is the size of eQVzz/h, for the isotope's tabulated quadrupole moment Q (Stone, IAEA, INDC(NDS)-0833, 2021). A site's number counts its element's sites in the structure's order."], "caution": "Some of these results are doubtful; see the notes after them.", "structure": {"cell": {"a": 3.27, "b": 10.889, "c": 17.207}, "sites": [["Ba", "4c", 0, 0.1518, 0.25], ["Zr", "8f", 0, 0.1011, 0.6363], ["Zr", "8f", 0, 0.3687, 0.5455], ["N", "4a", 0, 0, 0], ["N", "4c", 0, 0.8436, 0.25], ["N", "8f", 0, 0.2634, 0.0788], ["N", "8f", 0, 0.4761, 0.6439]], "relaxed_in": "r²SCAN", "starting_structure": "a calculated one from the Alexandria database"}, "values": {"sites": {"Ba": {"Vzz_1e21_V_per_m2": -13.1, "asymmetry": 0.42, "isotope": "137Ba", "quadrupole_coupling_size_MHz": 74.6, "highest_NQR_line_MHz": 38.4}, "Zr1": {"Vzz_1e21_V_per_m2": 4.27, "asymmetry": 0.93, "isotope": "91Zr", "quadrupole_coupling_size_MHz": 18.2, "highest_NQR_line_MHz": 4.87}, "Zr2": {"Vzz_1e21_V_per_m2": -5.36, "asymmetry": 0.67, "isotope": "91Zr", "quadrupole_coupling_size_MHz": 22.8, "highest_NQR_line_MHz": 6.37}, "N1": {"Vzz_1e21_V_per_m2": -1.04, "asymmetry": 0.52, "Vzz_axis": "at 53° to its shortest bond (to Zr)", "isotope": "14N", "quadrupole_coupling_size_MHz": 0.512, "highest_NQR_line_MHz": 0.451}, "N2": {"Vzz_1e21_V_per_m2": -2.03, "asymmetry": 0.74, "Vzz_axis": "along c", "isotope": "14N", "quadrupole_coupling_size_MHz": 1.0, "highest_NQR_line_MHz": 0.935}, "N3": {"Vzz_1e21_V_per_m2": -0.33, "asymmetry": 0.49, "Vzz_axis": "along b", "isotope": "14N", "quadrupole_coupling_size_MHz": 0.162, "highest_NQR_line_MHz": 0.141}, "N4": {"Vzz_1e21_V_per_m2": -2.34, "asymmetry": 0.79, "Vzz_axis": "towards a neighbouring Zr", "isotope": "14N", "quadrupole_coupling_size_MHz": 1.15, "highest_NQR_line_MHz": 1.09}}}, "ground_state": {"method": "r²SCAN", "program": "dft", "energy_above_hull_meV_per_atom": 13, "magnetic_order": "none"}, "notes_on_the_results": {"notes": ["By Löwdin's projections, N1's p orbital along the axis of Vzz holds 1.45 electrons, and the two across it 1.43 each on average; N2's p orbital along the axis of Vzz holds 1.41 electrons, and the two across it 1.37 each on average; N4's p orbital along the axis of Vzz holds 1.45 electrons, and the two across it 1.37 each on average. These counts move charge from anions to cations, so they compare only between sites with like neighbours, and to about 0.03 electron. In our tests an imbalance of under 0.2 electron followed the gradient poorly.", "Where the asymmetry is near 1, Vzz's sign and axis say little.", "The remaining notes are on the crystal's structure and ground state.", "At its size, the gap in r²SCAN is typically 20 to 40% too narrow, by our tests, and can be under half the real one."]}, "run_times": {"this_property": ["r²SCAN single point with electric field gradients (22 atoms, 160 k-points): 10 s on 16 vCPUs (AMD EPYC).", "r²SCAN single point (22 atoms, 160 k-points): 17 s on 16 vCPUs (AMD EPYC).", "Together these used 7.2 vCPU-minutes."]}}